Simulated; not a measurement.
{"formula": "Fe3Sb(PO4)6", "space_group": "R3", "property": "band gap", "method": {"name": "HSE06, without phonons or spin–orbit coupling", "program": "dft", "known_error": "In our tests HSE06 and r²SCAN disagreed on which magnets are half-metals, as on Co₂MnSi and Co₂FeSi, and we have no test of one spin's gap against measurement."}, "notes": ["HSE06 exaggerates a metal's splitting of the spins, and can make a half-metal of one that really has no such gap, or no moments.", "The calculation keeps the crystal's symmetry, so it could miss a gap that needs orbitals or charges to order, or atoms to pair.", "The remaining notes are on the crystal's structure and ground state.", "r²SCAN+U can choose the wrong magnetic order, or give one to a crystal that really has none."], "caution": "Some of these results are doubtful; see the notes after them.", "structure": {"cell": {"a": 8.402, "c": 22.066}, "sites": [["Fe", "3a", 0, 0, 0], ["Fe", "3a", 0, 0, 0.218], ["Fe", "3a", 0, 0, 0.5082], ["Sb", "3a", 0, 0, 0.7199], ["P", "9b", 0.052, 0.3824, 0.2768], ["P", "9b", 0.0431, 0.6645, 0.7784], ["O", "9b", 0.0242, 0.2032, 0.9482], ["O", "9b", -0.0287, 0.8013, 0.7729], ["O", "9b", 0.006, 0.8114, 0.0535], ["O", "9b", 0.0778, 0.2158, 0.5599], ["O", "9b", 0.0926, 0.2291, 0.2646], ["O", "9b", 0.1407, 0.4714, 0.3382], ["O", "9b", 0.1939, 0.7446, 0.124], ["O", "9b", 0.1865, 0.735, 0.829]], "relaxed_in": "r²SCAN+U (U = 2.5 eV on Fe)", "starting_structure": "a calculated one from the Alexandria database"}, "values": {"band_gap_eV": 0.0, "gap_of_one_spin_eV": 3.96, "sizes_of_the_largest_moments_within_atomic_spheres_μB": {"Fe": 4.09, "O": 0.31}}, "ground_state": {"method": "r²SCAN+U", "program": "dft", "energy_above_hull_meV_per_atom": 121, "band_gap_eV": 0.0, "band_gap_with_spin_orbit_eV": 0.0, "magnetic_order": "ferrimagnetic"}, "notes_on_the_results": {"notes": ["The valence and conduction bands overlap, by at least 0.13 eV.", "It is a half-metal in HSE06: the majority spin has a gap of 3.96 eV, with the Fermi level about 0.9 eV above the gap's lower edge.", "HSE06's state is the lower of two that were found with the d or f orbitals filled differently, by 10 meV per atom.", "In r²SCAN+U it is a half-metal too.", "The remaining notes are on the crystal's structure and ground state.", "The Fe ions lie on a symmetry axis and, by a rough count from the net moment, may have their d level partly filled. Uniform strains that split it led to no clearly lower state, but no run started from a Jahn–Teller distortion that alternates from ion to ion. So r²SCAN+U could have missed a gap that needs such a distortion, or an order of the orbitals or charges.", "The crystal comes out as a metal with its U, which suits insulators: a U favours moments, and an order of charges or orbitals that would open a gap can be missed."]}, "run_times": {"this_property": ["HSE06 single point with band energies, 2 runs (34 atoms, 50 k-points, bands at 5 k-points, spin-polarised): 13 to 30 min each on 32 vCPUs (AMD EPYC).", "PBEsol+U single point, 2 runs (34 atoms, 9 k-points, spin-polarised): 21 to 26 s each on 4 vCPUs (AMD EPYC).", "PBEsol+U search for the lowest filling of the orbitals (34 atoms, 9 k-points, spin-polarised, light settings): 48 s on 4 vCPUs (AMD EPYC).", "Together these used 23 vCPU-hours."]}}